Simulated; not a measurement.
{"material": "amorphous CaO on monolayer WSe₂", "family": "amorphous insulators on monolayer channels", "design": {"channel": "WSe2", "host": "Ca", "guest": null, "share": 0.5, "nitrogen": 0}, "what": "one periodic stack of partly crystallised CaO and monolayer WSe₂, with two interfaces", "formula": "Ca66W12H8O70Se24", "method": "A stack is periodic, with one perfect trigonal prismatic sheet of 12 formula units between the two faces of a film of the insulator. The film was melted and quenched alone by the learned potential PET-MAD, with every mass set to 25 u, and four hydrogens on each face, which extra anions balance (two H₂O in an oxide). Restraints kept it within 21 Å, the anions apart, and each hydrogen on an anion near its face. That potential, with D3's dispersion, laid the sheet on the film and set the stack's height. Then r²SCAN+rVV10 relaxed its atoms for up to about eight steps at Γ, and r²SCAN at one other k-point lined up the sheet and the film's middle by the potentials at their atoms. The insulator's edges are medians over 6 cells of the glass alone, which PET-MAD quenched and r²SCAN relaxed. They are from PBE0 with 1/ε∞ of exact exchange, in one snapshot of PET-MAD's zero-point and 300 K vibrations. The sheet is cut from the 2H crystal, as r²SCAN+rVV10 relaxes that. Its edges are the free sheet's in HSE06, each moved as spin–orbit coupling moves r²SCAN's. The code is our DFT code, but for the crystal, the spin–orbit shifts and the glass's ε∞, which are VASP's.", "check_against_measurements": {"summary": "This method failed its check, against 20 barriers for holes by photoemission on MoS₂ and WS₂ of one or more layers. A change of insulator was 1.31 eV off (root mean square), where 0.5 was allowed and predicting no change gives 1.28. The values were 1.0 eV off, and the worst, one each of TiO₂ and ZnO, 2.5 eV. Three changes of channel on silica were 0.95 eV off, against 0.57. Six conduction edges by internal photoemission were from 0.4 eV too low to 1.4 eV too high. These figures are from before hydrogen was tethered to the anions in the melt. The channel's gap, which the barrier for electrons subtracts, is unchecked, as are the density, the permittivity and the bonds.", "properties": {}}, "caveats": ["The barriers rest on the dipoles of the film's faces, which the potential and the assumed amount of hydrogen set, and the standard errors leave that out. The potential feels no long-range field, and nothing keeps a film unpolarised. So a stack's barriers are for the film's middle, between faces whose own can differ by 2 eV. An insulator that is grown on a sheet may meet it quite differently, and its screening of the sheet's gap isn't included.", "A stack has a gap if r²SCAN gives it over 0.3 eV at its one k-point. The others are averaged in, and the mean is unsound if they are the majority.", "By our own rule, a cell is partly crystallised if its cations' strongest Bragg peak is over half a perfect crystal's. Glassy ones have 0.15 to 0.4 of it, and some lie between.", "The hybrid's gaps of these glasses can miss those of real films by about 2 eV either way. Silica's is 9.9 eV against a measured 8.9 (Afanas'ev and Stesmans, 2000).", "The quick quench leaves defects in some films, such as molecules of water, or silicon with under four anions."], "caution": "Some of these results are doubtful; see the notes after them.", "this_stack": {"electron_barrier_ev": 2.174, "hole_barrier_ev": 0.831, "r2scan_gap_at_one_k_point_ev": 1.26}, "mean_of_all_stacks": {"electron_barrier_ev": 2.471, "hole_barrier_ev": 0.534, "percent_with_a_gap": 81.25}, "partly_crystallised": true, "strongest_bragg_peak_of_the_cations": 0.9, "closest_pair_across_without_hydrogen": {"atoms": "Se–Ca", "angstrom": 3.24}, "hydrogens_on_no_anion": 0, "oxygens_with_two_or_more_hydrogens": 0, "quench_ps": 15.3, "structure_from_learned_potential": {"lattice_angstrom": [[11.424, 0.0, 0.0], [-5.712, 9.894, 0.0], [0.0, 0.0, 27.471]], "sites_fractional": [["W", 0.1724, 0.6602, 0.0564], ["Se", 0.8373, 0.3262, 0.9955], ["Se", 0.8372, 0.3258, 0.1169], ["W", 0.3388, 0.9943, 0.0565], ["Se", 0.0045, 0.6601, 0.9968], ["Se", 0.0046, 0.6596, 0.1167], ["W", 0.1718, 0.1603, 0.0564], ["Se", 0.8377, 0.8267, 0.9964], ["Se", 0.8371, 0.8264, 0.1171], ["W", 0.3378, 0.4933, 0.056], ["Se", 0.0042, 0.1594, 0.996], ["Se", 0.0052, 0.1606, 0.1166], ["W", 0.506, 0.8274, 0.0566], ["Se", 0.1712, 0.4932, 0.9955], ["Se", 0.1715, 0.4934, 0.1164], ["W", 0.5036, 0.3261, 0.0564], ["Se", 0.1716, 0.9931, 0.9962], ["Se", 0.1724, 0.9943, 0.1169], ["W", 0.6705, 0.6598, 0.0569], ["Se", 0.3378, 0.3266, 0.9955], ["Se", 0.3382, 0.3269, 0.1166], ["W", 0.8371, 0.9935, 0.0568], ["Se", 0.5054, 0.6608, 0.996], ["Se", 0.503, 0.6586, 0.1164], ["W", 0.6708, 0.16, 0.0564], ["Se", 0.3399, 0.8274, 0.9966], ["Se", 0.3388, 0.8271, 0.1167], ["W", 0.8366, 0.4918, 0.0567], ["Se", 0.5045, 0.1602, 0.9955], ["Se", 0.5044, 0.1606, 0.1168], ["W", 0.0049, 0.8278, 0.057], ["Se", 0.6702, 0.4929, 0.9969], ["Se", 0.6701, 0.4924, 0.1174], ["W", 0.0039, 0.3268, 0.0563], ["Se", 0.6716, 0.9936, 0.9957], ["Se", 0.6703, 0.9935, 0.1172], ["O", 0.0307, 0.4812, 0.5598], ["O", 0.2799, 0.3105, 0.3947], ["Ca", 0.0195, 0.7332, 0.8848], ["Ca", 0.0373, 0.6676, 0.7218], ["O", 0.2405, 0.5322, 0.8124], ["Ca", 0.7762, 0.3546, 0.3978], ["O", 0.7691, 0.2987, 0.6419], ["Ca", 0.2819, 0.3587, 0.6415], ["Ca", 0.7811, 0.8537, 0.5601], ["O", 0.025, 0.4576, 0.7239], ["Ca", 0.0424, 0.919, 0.3155], ["Ca", 0.029, 0.4325, 0.6409], ["Ca", 0.5239, 0.8984, 0.7283], ["O", 0.5344, 0.9384, 0.4793], ["Ca", 0.785, 0.1145, 0.3165], ["Ca", 0.8008, 0.8626, 0.7203], ["O", 0.2807, 0.0509, 0.7944], ["O", 0.7795, 0.0558, 0.561], ["O", 0.5299, 0.1846, 0.5605], ["Ca", 0.5887, 0.7141, 0.8081], ["O", 0.2805, 0.4228, 0.2261], ["Ca", 0.0213, 0.6829, 0.2342], ["O", 0.5419, 0.9299, 0.3163], ["O", 0.7702, 0.0504, 0.7261], ["O", 0.8035, 0.5515, 0.2375], ["Ca", 0.7834, 0.6026, 0.641], ["O", 0.5334, 0.6846, 0.5588], ["Ca", 0.781, 0.0984, 0.478], ["O", 0.5321, 0.1839, 0.3968], ["O", 0.5294, 0.4494, 0.6405], ["Ca", 0.0333, 0.6836, 0.5597], ["O", 0.7798, 0.3013, 0.479], ["Ca", 0.013, 0.447, 0.8057], ["Ca", 0.7562, 0.5834, 0.3112], ["Ca", 0.7703, 0.0966, 0.6432], ["O", 0.0197, 0.1973, 0.806], ["O", 0.033, 0.672, 0.807], ["O", 0.0319, 0.7393, 0.4796], ["Ca", 0.5519, 0.9677, 0.2345], ["O", 0.7792, 0.8017, 0.3129], ["Ca", 0.2578, 0.3463, 0.8133], ["O", 0.034, 0.983, 0.5603], ["O", 0.5324, 0.6854, 0.3972], ["Ca", 0.0331, 0.9403, 0.4774], ["O", 0.5479, 0.7537, 0.2307], ["Ca", 0.5324, 0.974, 0.5612], ["O", 0.7845, 0.057, 0.3967], ["O", 0.5391, 0.1577, 0.2381], ["O", 0.2884, 0.0584, 0.6419], ["O", 0.5318, 0.9219, 0.6429], ["O", 0.2436, 0.8042, 0.8854], ["O", 0.5247, 0.2534, 0.7245], ["O", 0.2832, 0.5516, 0.4795], ["Ca", 0.558, 0.4837, 0.8888], ["Ca", 0.0379, 0.9918, 0.806], ["O", 0.2854, 0.0386, 0.3158], ["Ca", 0.0284, 0.6821, 0.3986], ["O", 0.3793, 0.2778, 0.8678], ["Ca", 0.2873, 0.1071, 0.3945], ["Ca", 0.2897, 0.8501, 0.6434], ["O", 0.0306, 0.4842, 0.4005], ["O", 0.7786, 0.3159, 0.3164], ["Ca", 0.7829, 0.8526, 0.3943], ["Ca", 0.2634, 0.611, 0.2324], ["Ca", 0.78, 0.6068, 0.4783], ["Ca", 0.5318, 0.7229, 0.3156], ["O", 0.7813, 0.8118, 0.4778], ["O", 0.282, 0.556, 0.6417], ["Ca", 0.0304, 0.1818, 0.5605], ["O", 0.2798, 0.337, 0.7277], ["Ca", 0.0282, 0.203, 0.7227], ["Ca", 0.2808, 0.5772, 0.7288], ["O", 0.287, 0.8259, 0.2354], ["Ca", 0.7733, 0.3503, 0.2331], ["Ca", 0.5336, 0.9759, 0.3965], ["Ca", 0.7775, 0.349, 0.5597], ["Ca", 0.2847, 0.1044, 0.5601], ["O", 0.0375, 0.2578, 0.3153], ["O", 0.7791, 0.5588, 0.3977], ["O", 0.5189, 0.4289, 0.3183], ["Ca", 0.528, 0.4749, 0.3972], ["O", 0.0447, 0.9372, 0.8853], ["O", 0.2884, 0.8055, 0.4007], ["Ca", 0.7832, 0.1029, 0.8059], ["O", 0.0327, 0.2257, 0.4781], ["Ca", 0.5308, 0.4757, 0.5585], ["Ca", 0.8003, 0.6039, 0.8004], ["O", 0.5362, 0.6969, 0.7244], ["O", 0.2848, 0.8078, 0.5603], ["Ca", 0.3626, 0.6931, 0.8685], ["Ca", 0.0285, 0.2497, 0.233], ["Ca", 0.2882, 0.8336, 0.318], ["O", 0.7949, 0.5575, 0.7202], ["Ca", 0.0365, 0.1877, 0.3939], ["O", 0.5115, 0.6382, 0.8821], ["Ca", 0.5339, 0.4653, 0.7245], ["O", 0.0298, 0.236, 0.6404], ["Ca", 0.0265, 0.4547, 0.3176], ["Ca", 0.5301, 0.2287, 0.3137], ["Ca", 0.2772, 0.856, 0.8011], ["O", 0.7856, 0.8043, 0.6403], ["Ca", 0.2901, 0.367, 0.3094], ["O", 0.8042, 0.0683, 0.2383], ["Ca", 0.2805, 0.1234, 0.7209], ["O", 0.7963, 0.5523, 0.8848], ["O", 0.2884, 0.588, 0.3147], ["O", 0.0344, 0.9815, 0.3945], ["Ca", 0.5094, 0.239, 0.8065], ["Ca", 0.5316, 0.223, 0.4782], ["O", 0.769, 0.2902, 0.8036], ["O", 0.2837, 0.0634, 0.4776], ["O", 0.2806, 0.7841, 0.7228], ["O", 0.176, 0.1496, 0.2315], ["O", 0.5014, 0.869, 0.8106], ["Ca", 0.2825, 0.6016, 0.3984], ["Ca", 0.7656, 0.3432, 0.724], ["Ca", 0.0307, 0.4266, 0.479], ["Ca", 0.5314, 0.7084, 0.6411], ["Ca", 0.7937, 0.8658, 0.2351], ["Ca", 0.3079, 0.0396, 0.2328], ["O", 0.0377, 0.0066, 0.7188], ["O", 0.0368, 0.7298, 0.6417], ["O", 0.7805, 0.5542, 0.5595], ["O", 0.0099, 0.8868, 0.2313], ["Ca", 0.0385, 0.9332, 0.6411], ["O", 0.5686, 0.4764, 0.8056], ["Ca", 0.2844, 0.8592, 0.479], ["O", 0.042, 0.7177, 0.3174], ["Ca", 0.533, 0.7296, 0.4778], ["O", 0.8151, 0.8115, 0.7973], ["Ca", 0.282, 0.348, 0.4779], ["O", 0.5303, 0.4294, 0.4784], ["O", 0.2829, 0.3066, 0.5607], ["Ca", 0.2841, 0.604, 0.5598], ["Ca", 0.5293, 0.2336, 0.6419], ["O", 0.0298, 0.4671, 0.2354], ["H", 0.3492, 0.4226, 0.206], ["H", 0.0625, 0.9797, 0.2193], ["H", 0.2314, 0.23, 0.2127], ["H", 0.5321, 0.6933, 0.2039], ["H", 0.0009, 0.9638, 0.909], ["H", 0.7958, 0.4706, 0.8937], ["H", 0.2892, 0.88, 0.9071], ["H", 0.3177, 0.1932, 0.8831]]}, "structure_after_r2scan": {"lattice_angstrom": [[11.424, 0.0, 0.0], [-5.712, 9.894, 0.0], [0.0, 0.0, 27.471]], "sites_fractional": [["W", 0.1555, 0.5636, 0.0571], ["Se", 0.8222, 0.231, 0.9962], ["Se", 0.8213, 0.2313, 0.1182], ["W", 0.3221, 0.8962, 0.0571], ["Se", 0.9894, 0.5651, 0.9963], ["Se", 0.989, 0.5646, 0.118], ["W", 0.1549, 0.0645, 0.0577], ["Se", 0.8216, 0.7311, 0.9964], ["Se", 0.8217, 0.7309, 0.1186], ["W", 0.3219, 0.3966, 0.0579], ["Se", 0.9894, 0.0649, 0.9963], ["Se", 0.9881, 0.0641, 0.1185], ["W", 0.49, 0.7305, 0.0569], ["Se", 0.1558, 0.3966, 0.9965], ["Se", 0.1546, 0.3971, 0.1182], ["W", 0.489, 0.2304, 0.0575], ["Se", 0.1556, 0.8987, 0.997], ["Se", 0.1566, 0.8977, 0.1183], ["W", 0.656, 0.5637, 0.0576], ["Se", 0.3217, 0.2302, 0.9969], ["Se", 0.3231, 0.2304, 0.1186], ["W", 0.8226, 0.8982, 0.057], ["Se", 0.4882, 0.5627, 0.9968], ["Se", 0.4895, 0.5642, 0.1183], ["W", 0.6557, 0.0641, 0.057], ["Se", 0.3232, 0.7297, 0.9962], ["Se", 0.3228, 0.7299, 0.1178], ["W", 0.8218, 0.3981, 0.057], ["Se", 0.4885, 0.0637, 0.9962], ["Se", 0.4882, 0.0625, 0.118], ["W", 0.9884, 0.7315, 0.0574], ["Se", 0.6543, 0.3965, 0.9964], ["Se", 0.6554, 0.397, 0.1186], ["W", 0.9881, 0.2306, 0.0573], ["Se", 0.6557, 0.8973, 0.9957], ["Se", 0.656, 0.8981, 0.1177], ["O", 0.035, 0.5059, 0.5596], ["O", 0.2838, 0.3332, 0.3944], ["Ca", 0.0246, 0.7438, 0.8865], ["Ca", 0.0433, 0.6922, 0.7219], ["O", 0.2511, 0.559, 0.8133], ["Ca", 0.78, 0.3789, 0.3974], ["O", 0.7747, 0.3268, 0.6423], ["Ca", 0.2867, 0.3838, 0.6413], ["Ca", 0.7863, 0.8791, 0.56], ["O", 0.031, 0.4821, 0.7244], ["Ca", 0.0448, 0.9416, 0.3136], ["Ca", 0.0339, 0.458, 0.6408], ["Ca", 0.5284, 0.926, 0.7283], ["O", 0.5378, 0.9626, 0.4787], ["Ca", 0.7873, 0.1357, 0.3161], ["Ca", 0.8058, 0.8921, 0.7202], ["O", 0.2847, 0.0817, 0.7972], ["O", 0.7835, 0.0813, 0.5607], ["O", 0.5342, 0.21, 0.5606], ["Ca", 0.5942, 0.7427, 0.8082], ["O", 0.2921, 0.4414, 0.2268], ["Ca", 0.0254, 0.7033, 0.2326], ["O", 0.5445, 0.954, 0.3151], ["O", 0.7757, 0.0807, 0.7266], ["O", 0.8073, 0.5698, 0.2348], ["Ca", 0.789, 0.629, 0.6411], ["O", 0.5378, 0.7101, 0.5588], ["Ca", 0.7849, 0.1233, 0.4778], ["O", 0.5357, 0.2084, 0.3958], ["O", 0.5346, 0.474, 0.6408], ["Ca", 0.0381, 0.7093, 0.5598], ["O", 0.7833, 0.3267, 0.4783], ["Ca", 0.0213, 0.4703, 0.8058], ["Ca", 0.7602, 0.605, 0.3097], ["Ca", 0.7752, 0.1242, 0.643], ["O", 0.0245, 0.2264, 0.8066], ["O", 0.0398, 0.6965, 0.808], ["O", 0.0361, 0.7622, 0.4789], ["Ca", 0.5509, 0.9872, 0.2341], ["O", 0.7813, 0.824, 0.3115], ["Ca", 0.264, 0.3709, 0.813], ["O", 0.0385, 0.0069, 0.5602], ["O", 0.5363, 0.709, 0.3968], ["Ca", 0.0375, 0.9639, 0.4775], ["O", 0.5439, 0.7681, 0.2293], ["Ca", 0.5364, 0.9999, 0.561], ["O", 0.7876, 0.0794, 0.3959], ["O", 0.5414, 0.1798, 0.2356], ["O", 0.2927, 0.086, 0.6426], ["O", 0.5363, 0.9491, 0.6432], ["O", 0.2523, 0.8293, 0.8882], ["O", 0.5301, 0.2804, 0.7259], ["O", 0.2873, 0.5775, 0.4792], ["Ca", 0.5702, 0.5188, 0.8882], ["Ca", 0.0419, 0.0174, 0.8072], ["O", 0.2887, 0.0612, 0.3139], ["Ca", 0.0317, 0.7072, 0.3979], ["O", 0.3903, 0.3125, 0.8707], ["Ca", 0.2904, 0.1287, 0.3942], ["Ca", 0.2944, 0.8776, 0.6437], ["O", 0.0341, 0.5085, 0.3993], ["O", 0.7811, 0.338, 0.3149], ["Ca", 0.7876, 0.8749, 0.3944], ["Ca", 0.2725, 0.632, 0.2334], ["Ca", 0.7851, 0.631, 0.4783], ["Ca", 0.5369, 0.7482, 0.3163], ["O", 0.7859, 0.8358, 0.4774], ["O", 0.2872, 0.5821, 0.6421], ["Ca", 0.0347, 0.2067, 0.5604], ["O", 0.2851, 0.3628, 0.7281], ["Ca", 0.0334, 0.2304, 0.7229], ["Ca", 0.2875, 0.6039, 0.7285], ["O", 0.2933, 0.8483, 0.2329], ["Ca", 0.7748, 0.3667, 0.2322], ["Ca", 0.5372, 0.0009, 0.3966], ["Ca", 0.7819, 0.3749, 0.5597], ["Ca", 0.2891, 0.1294, 0.5601], ["O", 0.0401, 0.2787, 0.3146], ["O", 0.7828, 0.5836, 0.3963], ["O", 0.5239, 0.4525, 0.3178], ["Ca", 0.5347, 0.4999, 0.3973], ["O", 0.022, 0.9351, 0.8868], ["O", 0.292, 0.8317, 0.3995], ["Ca", 0.7869, 0.1311, 0.8063], ["O", 0.0362, 0.2496, 0.4775], ["Ca", 0.5358, 0.502, 0.5587], ["Ca", 0.8087, 0.6371, 0.8], ["O", 0.5419, 0.7259, 0.7247], ["O", 0.2896, 0.8343, 0.5604], ["Ca", 0.3736, 0.7241, 0.8679], ["Ca", 0.0316, 0.2686, 0.2333], ["Ca", 0.2914, 0.8567, 0.3172], ["O", 0.8006, 0.5846, 0.721], ["Ca", 0.0393, 0.2091, 0.394], ["O", 0.53, 0.6809, 0.8864], ["Ca", 0.5398, 0.4941, 0.7243], ["O", 0.034, 0.2605, 0.6404], ["Ca", 0.0295, 0.4768, 0.317], ["Ca", 0.5328, 0.2513, 0.3131], ["Ca", 0.2812, 0.8841, 0.8018], ["O", 0.7906, 0.8311, 0.6406], ["Ca", 0.2957, 0.3956, 0.3124], ["O", 0.8044, 0.089, 0.2362], ["Ca", 0.2852, 0.1502, 0.7219], ["O", 0.8002, 0.5664, 0.8848], ["O", 0.292, 0.6104, 0.3147], ["O", 0.0378, 0.0016, 0.3931], ["Ca", 0.5171, 0.2697, 0.8074], ["Ca", 0.5353, 0.2483, 0.4782], ["O", 0.7735, 0.3204, 0.8056], ["O", 0.2878, 0.0875, 0.4772], ["O", 0.2851, 0.8121, 0.7239], ["O", 0.1714, 0.164, 0.2263], ["O", 0.5044, 0.896, 0.8109], ["Ca", 0.2856, 0.6275, 0.3989], ["Ca", 0.771, 0.3697, 0.7245], ["Ca", 0.0342, 0.4516, 0.4788], ["Ca", 0.5367, 0.7372, 0.6409], ["Ca", 0.7928, 0.8858, 0.2341], ["Ca", 0.3097, 0.0626, 0.2319], ["O", 0.043, 0.0326, 0.7203], ["O", 0.0418, 0.755, 0.642], ["O", 0.7852, 0.5804, 0.5595], ["O", 0.0053, 0.9014, 0.2281], ["Ca", 0.0433, 0.9596, 0.6415], ["O", 0.5744, 0.5107, 0.8063], ["Ca", 0.2881, 0.8831, 0.4789], ["O", 0.045, 0.7387, 0.3151], ["Ca", 0.5377, 0.7544, 0.4779], ["O", 0.8186, 0.8415, 0.7975], ["Ca", 0.2863, 0.3733, 0.4779], ["O", 0.5354, 0.4552, 0.4782], ["O", 0.2873, 0.3321, 0.5604], ["Ca", 0.2883, 0.6296, 0.5599], ["Ca", 0.534, 0.2602, 0.6422], ["O", 0.0373, 0.4855, 0.2333], ["H", 0.3739, 0.4491, 0.2137], ["H", 0.0583, 0.9936, 0.2157], ["H", 0.2349, 0.2566, 0.217], ["H", 0.5308, 0.6949, 0.2083], ["H", 0.936, 0.9254, 0.8958], ["H", 0.7925, 0.4803, 0.8765], ["H", 0.2999, 0.9089, 0.908], ["H", 0.3283, 0.2263, 0.8849]]}, "definitions": "The barrier for holes is the channel's valence edge less the insulator's, and that for electrons is the insulator's conduction edge less the channel's. By our own rule, the glass's valence edge passes over one filled level for every 20 anions, which in oxides usually puts it 0.2 to 0.7 eV under the highest, and with nitrogen can put it further. Its conduction edge passes over up to as many empty levels that are spread over fewer than ten atoms.", "notes_on_the_results": {"caveats": ["Half or more of this design's stacks partly crystallised, so its mean barriers aren't those of a wholly amorphous insulator."]}, "run_times": ["r²SCAN and HSE06 on the channel in our DFT code, 2 runs (3 to 12 atoms): 24 to 45 s each on 16 vCPUs (AMD EPYC, Intel Xeon).", "melt, quench and vibrations of the glass with PET-MAD, 6 runs (112 atoms): 1,870 to 2,284 s each on 4 vCPUs (AMD EPYC).", "r²SCAN relaxation of the glass in our DFT code, 6 runs (112 atoms): 133 to 741 s each on 16 vCPUs (AMD EPYC).", "levels of the glass in our DFT code, once with HSE06 and twice with dielectric-dependent PBE0, 6 runs (112 atoms): 326 to 710 s each on 16 vCPUs (AMD EPYC, Intel Xeon).", "melt and quench of the film with PET-MAD, 16 runs (144 atoms): 1,936 to 2,620 s each on 4 vCPUs (AMD EPYC).", "relaxation of the sheet on the film with PET-MAD and D3, 16 runs (180 atoms): 167 to 619 s each on 4 vCPUs (AMD EPYC, Intel Xeon).", "r²SCAN+rVV10 relaxation of the stack in our DFT code, 16 runs (180 atoms): 101 to 288 s each on 16 vCPUs (AMD EPYC, Intel Xeon)."]}